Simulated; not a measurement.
{"formula": "Y2Pt4In3Sn", "space_group": "P-4m2", "property": "optical response and colour of a metal", "method": {"name": "r²SCAN", "program": "dft", "known_error": "In our tests on 21 metals, its reflectance near 633 nm missed the measured one by 4 percentage points in the median, but by 19 to 28 in copper, TiN and AuAl₂, and in an earlier test by 38 in VN."}, "notes": ["The spectrum is that of independent particles, without local fields or spin–orbit coupling. The free electrons' damping isn't calculated, but taken as 0.1 eV. The transitions between bands are smeared by 0.1 eV, and their lifetimes, which would smooth peaks and dips, are left out.", "A reflectance is a flat surface's at normal incidence, and the colour is that of its mirror reflection in daylight. They and ε are means over polarisations. The film is free-standing and has that mean ε, and the sunlight is AM1.5G. The sphere is far smaller than the wavelength, and a value for a range is a mean over photon energy.", "The lowest plasmon is taken as the first energy at which ε₁ rises through zero with an ε₂ under 2, or under 5 if that zero is sharp. The strongest peak of energy loss can lie far higher. Over 8 eV ε₁ often grazes zero, so the plasmon can be many eV wide, and another zero could have counted. Its energy hasn't been tested against measurement."], "caution": "The crystal's structure or ground state is in some doubt; see the notes after the results.", "values": {"unscreened_plasma_energy_of_free_electrons_eV": 3.97, "least_unscreened_plasma_energy_over_polarisations_eV": 2.57, "polarisation_of_plasmon_and_onset": "across c", "lowest_plasmon_eV": 12.95, "interband_onset_eV": null, "reflectance_percent": {"450 nm": 46, "550 nm": 47, "633 nm": 55, "650 nm": 57}, "permittivity_at_633_nm": {"ε1": -3.8, "ε2": 14}, "interband_ε2": {"0.5 eV": 71, "0.75 eV": 45, "1 eV": 36, "1.25 eV": 30, "1.5 eV": 26, "2 eV": 14, "3 eV": 11, "5 eV": 7.2}, "plasmonic_quality_−ε1/ε2_at_633_nm": 0.27, "colour_CIELAB": {"L*": 75, "a*": 3, "b*": 3, "C*": 4}, "sunlight_absorbed_by_an_opaque_piece_percent": 42, "daylight_through_a_10_nm_film_percent": 32, "width_of_hyperbolic_range_eV": 0.0, "absorption_of_a_small_sphere_in_water_um2_per_um3": {"400 to 700 nm": 19, "700 to 1350 nm": 5.4}, "mean_interband_ε2_from_800_to_2500_nm": 39}, "structure": {"cell": {"a": 4.23, "c": 11.953}, "sites": [["Y", "2g", 0, 0.5, 0.2623], ["Pt", "1a", 0, 0, 0], ["Pt", "1b", 0.5, 0.5, 0], ["Pt", "2g", 0, 0.5, 0.6474], ["In", "1c", 0.5, 0.5, 0.5], ["In", "2g", 0, 0.5, 0.8646], ["Sn", "1d", 0, 0, 0.5]], "relaxed_in": "r²SCAN", "starting_structure": "a guess, made by putting other elements into a known structure and scaling its cell"}, "ground_state": {"method": "r²SCAN", "program": "dft", "energy_above_hull_meV_per_atom": 176, "magnetic_order": "none"}, "notes_on_the_results": {"notes": ["The free electrons' plasma energy is 3.97 eV (4.5 across c and 2.6 along c). The plasmon is given for light polarised across c, where the crystal conducts best. That polarisation's ε₁ first rises through zero at 3.47 eV, but with an ε₂ of 8.8 that is too damped to count as a plasmon. The lowest zero that is sharp, or has little loss, is the plasmon at 12.95 eV.", "Up to 8 eV, the mean ε₂ of the transitions between bands has local peaks of 74 at 0.5 eV and 13 at 3.8 eV. For light polarised across c, the ε₂ of the transitions between bands is already over 1 at 0.3 eV, the lowest energy that is looked at, so no onset is given. A clear window, in which it stays under 1 just above the plasmon, is looked for only where the plasmon lies under 5 eV.", "At 633 nm, depending on the polarisation, it reflects 52% across c and 61% along c, a contrast of 8 points by the unrounded values.", "The absorption of a small sphere of it in water has no strong, clear peak between 0.5 and 5 eV, but rises to 65 μm² per μm³ by 5 eV. The sphere's plasmon needs ε₁ near −3.5 and a small ε₂.", "From 2.54 eV to 3.47 eV, ε₁ is negative for one polarisation and positive for another, and that is the widest of several such stretches. But to count as hyperbolic it has to be larger in size than ε₂ in both, and no such range is 0.05 eV wide. Within that stretch it comes nearest at 3.20 eV, where ε is −1.2 + 10i across c and 3.5 + 11i along c.", "The remaining notes are on the crystal's structure and ground state.", "The crystal's relaxation moved far from the starting structure."]}, "run_times": {"this_property": ["r²SCAN single point with independent-particle optics (10 atoms, 300 k-points, 75-point k-mesh for the optics, 167 bands, k·p interpolation between the k-points): 88 s on 4 vCPUs (AMD EPYC)."]}}